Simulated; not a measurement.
{"formula": "As2Se2S", "space_group": "C2/m", "property": "orbital make-up of the electronic states", "method": {"name": "r²SCAN+rVV10, with Löwdin's projections of the states", "program": "our DFT code", "known_error": "In our tests on 61 crystals, our DFT code and VASP agreed within 0.05 eV on a centre and 1 point on a share nine times in ten, but another choice of orbitals often changes a share by 10 to 60% of itself, and typically moves a centre by 0.1 eV, or by 0.3 for an early metal's d and 0.7 for a metal's p."}, "notes": ["Our DFT code projects the states on free atoms' orbitals, made orthogonal by Löwdin's method, and our own script averages over energy, so counts and shares are approximate.", "A shell's centre is the mean energy of the middle 80% of its filled states, over all its element's atoms, and its marks are the means around their 10% and 90% points. Its count includes its share of the bonds, so a formally empty shell has one too.", "Energies are from the valence-band top, and states are counted down to −17 eV. A shell may have gaps between its marks, so its centre is a mean and needn't be a level. Weight in a distant band can pull a mark far out, and the centre too.", "The shares of the highest filled and the lowest empty state are means over any states that are degenerate with them. Those within 0.3 eV can differ, since a flatter band nearby can outweigh that state.", "The rest of the states lies in shells that aren't named, such as most elements' outer s, or in no orbital, as between the atoms.", "These states are calculated without spin–orbit coupling, which would split Se 4p."], "caution": "The crystal's structure or ground state is in some doubt; see the notes after the results.", "values": {"filled_shells": {"As 4s": {"electrons_per_atom": 1.9, "centre_eV": -10.38, "lower_mark_eV": -15.1, "upper_mark_eV": -2.1}, "As 4p": {"electrons_per_atom": 2.7, "centre_eV": null, "lower_mark_eV": null, "upper_mark_eV": -2.0}, "Se 4p": {"electrons_per_atom": 4.3, "centre_eV": -2.92, "lower_mark_eV": -6.8, "upper_mark_eV": -0.8}, "S 3p": {"electrons_per_atom": 4.4, "centre_eV": -3.16, "lower_mark_eV": -7.1, "upper_mark_eV": -0.9}}, "shares_within_0.3_eV_of_the_valence_band_top_percent": {"Se 4p": 58, "S 3p": 21, "As 4s": 15, "As 4p": 4, "the rest": 2}, "shares_within_0.3_eV_of_the_conduction_band_bottom_percent": {"As 4p": 56, "Se 4p": 20, "As 4s": 3, "S 3p": 3, "the rest": 18}, "shares_of_the_highest_filled_state_percent": {"Se 4p": 66, "As 4s": 15, "S 3p": 14, "As 4p": 2, "the rest": 2}, "shares_of_the_lowest_empty_state_percent": {"As 4p": 66, "Se 4p": 9, "As 4s": 2, "S 3p": 2, "the rest": 22}}, "structure": {"cell": {"a": 13.729, "b": 3.672, "c": 9.455, "beta": 95.85}, "sites": [["As", "4i", 0.1076, 0, 0.4223], ["As", "4i", 0.2938, 0, 0.8689], ["Se", "4i", 0.2672, 0, 0.3302], ["Se", "4i", 0.4758, 0, 0.7205], ["S", "4i", 0.1431, 0, 0.9569]], "relaxed_in": "r²SCAN+rVV10", "starting_structure": "a calculated one, made by putting other elements into a structure from the Materials Project or the Crystallography Open Database and relaxing it with the learned potential PET-OMat"}, "ground_state": {"method": "r²SCAN+rVV10", "program": "our DFT code", "energy_above_hull_meV_per_atom": 34, "magnetic_order": "none"}, "notes_on_the_results": {"notes": ["Part of As 4p lies far down, among the s bands, which pull its lower mark down to −11.8 eV, and can pull its centre too, which comes out at −4.65 eV, so neither is given as a value.", "The remaining notes are on the crystal's structure and ground state.", "The crystal lies 34 meV per atom above another structure of this formula, one from our own calculations in space group P1, whose strongest bonds, judged by their lengths, form layers.", "At its size, the gap in r²SCAN+rVV10 is typically 20 to 40% too narrow, by our tests, and can be under half the real one."]}, "run_times": {"this_property": ["Our DFT code, r²SCAN+rVV10 single point with density of states (10 atoms, 192 k-points, 1,536-point k-mesh for the density of states): 48 s on 16 vCPUs (Intel Xeon)."]}}